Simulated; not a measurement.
{"formula": "LiTlAgBr3", "space_group": "P2_1/m", "property": "spin–orbit splittings at the band edges", "method": {"name": "r²SCAN with spin–orbit coupling", "program": "dft", "known_error": "In our tests on 11 semiconductors with no atom heavier than tellurium, r²SCAN's split-off energies were typically 5% under the measured ones (in Carrier and Wei, arXiv:cond-mat/0403409), while its gaps are usually too narrow, and its spin splittings have had only one test against measurement (Sakano et al., arXiv:1205.3005)."}, "notes": ["The bands, and so the gap, were made self-consistent with spin–orbit coupling, with no atom moved.", "The crystal has an inversion, which with time reversal keeps every level twofold, so no band's spins are split.", "Coordinates of k are in the reciprocal axes of the conventional cell.", "The remaining notes are on the crystal's structure and ground state.", "r²SCAN+rVV10 puts Cu's and Ag's filled d levels too high, so such a compound's gap is typically 1 to 2 eV too narrow, and can close."], "values": {"r²SCAN_gap_without_the_coupling_eV": 2.61, "r²SCAN_gap_with_the_coupling_eV": 2.55, "valence_top_at": "near k = (0.5, 0.04, 0)", "conduction_bottom_at": "zone-boundary point k = (0, 0, 0.5)", "valence_spin_splitting_meV": 0, "valence_spin_splitting_coefficient_α_eV_Å": 0, "conduction_spin_splitting_meV": 0, "conduction_spin_splitting_coefficient_α_eV_Å": 0}, "structure": {"cell": {"a": 8.419, "b": 4.088, "c": 9.835, "beta": 105.68}, "sites": [["Li", "2e", 0.1553, 0.25, 0.1123], ["Tl", "2e", 0.7114, 0.25, 0.2364], ["Ag", "2e", 0.5792, 0.25, 0.6001], ["Br", "2e", 0.036, 0.25, 0.8435], ["Br", "2e", 0.2425, 0.25, 0.4708], ["Br", "2e", 0.6154, 0.25, 0.8771]], "relaxed_in": "r²SCAN+rVV10", "starting_structure": "a calculated one from the Alexandria database"}, "ground_state": {"method": "r²SCAN+rVV10", "program": "dft", "energy_above_hull_meV_per_atom": 42, "magnetic_order": "none"}, "notes_on_the_results": {"notes": ["Without the coupling, neither edge is a threefold level that lies clear of the other bands, so no split-off energy is given."]}, "run_times": {"this_property": ["r²SCAN single point, 2 runs (12 atoms): 10 s (30 k-points) and 23 s (120 k-points) on 4 vCPUs (Intel Xeon).", "r²SCAN single point with band energies (12 atoms, 30 k-points, bands at 89 k-points): 12 s on 16 vCPUs (Intel Xeon).", "r²SCAN single point with band energies, 2 runs (12 atoms, 30 k-points): 14 s (bands at 24 k-points) and 20 s (bands at 49 k-points) on 4 vCPUs (Intel Xeon).", "r²SCAN+SOC single point with band energies (12 atoms, 30 k-points, with a search for the band edges over many further k-points): 15 s on 16 vCPUs (Intel Xeon).", "Together these used 12 vCPU-minutes."]}}